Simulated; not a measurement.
{"formula": "HoAuSn", "space_group": "P6_3mc", "property": "Mössbauer parameters", "of": {"nucleus": "119Sn"}, "method": {"name": "r²SCAN", "program": "our DFT code", "known_error": "In our tests its isomer shifts missed 27 measured ones by 0.12 mm/s on average, and its splittings were typically a quarter off, and too large for tin(II)."}, "notes": ["The parameters are for atoms at rest. Velocities are for the γ ray of 23.87 keV. The splitting has the sign of eQVzz, for the excited level's tabulated quadrupole moment Q of −132 mb (Stone, IAEA, INDC(NDS)-0833, 2021).", "The isomer shift is against CaSnO₃ or SnO₂, from the density at the nucleus by a straight line that is fitted to the measured shifts of 27 sites. How well it ranks similar crystals hasn't been tested. Any hyperfine field from the 4f moments of Ho is left out.", "Spin–orbit coupling is left out, which can move the gradients at and beside Au and Sn. In our tests it moved some heavy elements' by next to nothing, and Bi's in Bi₂Se₃ by over half.", "The remaining notes are on the crystal's structure and ground state.", "A real form can lie above another if it is made at high pressure or temperature. DFT can also misrank two forms, as r²SCAN puts rutile above anatase, and hcp Co above bcc.", "Ho is calculated as trivalent, with its 4f electrons held in the core, so their moment and levels are left out. Its PAW file is pslibrary's, regenerated with an added f projector that was set by agreement with VASP.", "The ground state's values with spin–orbit coupling are our DFT code's without it, plus the changes that VASP finds in r²SCAN, since our DFT code can't add it with our PAW files that hold 4f electrons in the core."], "structure": {"cell": {"a": 4.649, "c": 7.432}, "sites": [["Ho", "2a", 0, 0, 0], ["Au", "2b", "1/3", "2/3", 0.1664], ["Sn", "2b", "1/3", "2/3", 0.7733]], "relaxed_in": "r²SCAN", "starting_structure": "a calculated one from the Materials Project"}, "values": {"sites": {"Sn": {"isomer_shift_mm_per_s": 1.67, "quadrupole_splitting_mm_per_s": -0.72, "Vzz_1e21_V_per_m2": 8.63, "asymmetry": 0, "Vzz_axis": "along c (towards a neighbouring Au)"}}}, "ground_state": {"method": "r²SCAN", "program": "our DFT code", "energy_above_hull_meV_per_atom": 64, "magnetic_order_without_4f_moments": "none"}, "notes_on_the_results": {"notes": ["By Löwdin's projections, Sn's valence shell holds 1.41 s and 3.28 p electrons, of which the p orbital along the axis of Vzz holds 1.02 electrons, and the two across it 1.13 each on average. These counts move charge from anions to cations, so they compare only between sites with like neighbours, and to about 0.03 electron. In our tests an imbalance of under 0.2 electron followed the gradient poorly. In a few test crystals an s electron was worth about +3.6 mm/s of shift, and a p electron −0.4.", "The remaining notes are on the crystal's structure and ground state.", "The crystal lies 64 meV per atom above another structure of this formula, a measured one (COD 1510180) in space group F-43m."]}, "run_times": {"this_property": ["Our DFT code, r²SCAN single point with electric field gradients, 2 runs (6 atoms): 31 s (1,764 k-points) and 50 s (3,300 k-points) on 4 vCPUs (AMD EPYC).", "Our DFT code, r²SCAN single point (6 atoms, 847 k-points): 19 s on 4 vCPUs (AMD EPYC).", "Together these used 6.7 vCPU-minutes."]}}